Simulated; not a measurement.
{"formula": "Sr2Au3P", "space_group": "Pmm2", "property": "optical response and colour of a metal", "method": {"name": "r²SCAN", "program": "dft", "known_error": "In our tests on 21 metals, its reflectance near 633 nm missed the measured one by 4 percentage points in the median, but by 19 to 28 in copper, TiN and AuAl₂, and in an earlier test by 38 in VN."}, "notes": ["The spectrum is that of independent particles, without local fields or spin–orbit coupling. The free electrons' damping isn't calculated, but taken as 0.1 eV. The transitions between bands are smeared by 0.1 eV, and their lifetimes, which would smooth peaks and dips, are left out.", "A reflectance is a flat surface's at normal incidence, and the colour is that of its mirror reflection in daylight. They and ε are means over polarisations. The film is free-standing and has that mean ε, and the sunlight is AM1.5G. The sphere is far smaller than the wavelength, and a value for a range is a mean over photon energy. The dip is the lowest clear local minimum from 390 to 750 nm, and its place is only rough.", "r²SCAN puts the filled d bands of Au too high, so any transitions from them begin too low, in a true metal by some tenths of an eV.", "The lowest plasmon is taken as the first energy at which ε₁ rises through zero with an ε₂ under 2, or under 5 if that zero is sharp. The strongest peak of energy loss can lie far higher. Over 8 eV ε₁ often grazes zero, so the plasmon can be many eV wide, and another zero could have counted. Its energy hasn't been tested against measurement."], "values": {"unscreened_plasma_energy_of_free_electrons_eV": 4.2, "least_unscreened_plasma_energy_over_polarisations_eV": 2.98, "polarisation_of_plasmon_and_onset": "along c", "lowest_plasmon_eV": 11.39, "interband_onset_eV": null, "reflectance_percent": {"450 nm": 40, "550 nm": 34, "633 nm": 37, "650 nm": 38}, "permittivity_at_633_nm": {"ε1": 1.7, "ε2": 7.2}, "dip_in_reflectance": {"wavelength_nm": 560, "reflectance_percent": 34}, "interband_ε2": {"0.5 eV": 7.0, "0.75 eV": 12, "1 eV": 8.0, "1.25 eV": 13, "1.5 eV": 15, "2 eV": 7.0, "3 eV": 9.6, "5 eV": 5.0}, "colour_CIELAB": {"L*": 66, "a*": 2, "b*": -5, "C*": 5}, "sunlight_absorbed_by_an_opaque_piece_percent": 55, "daylight_through_a_10_nm_film_percent": 47, "width_of_hyperbolic_range_eV": 0.0, "absorption_of_a_small_sphere_in_water_um2_per_um3": {"400 to 700 nm": 16, "700 to 1350 nm": 8.3}, "mean_interband_ε2_from_800_to_2500_nm": 11}, "structure": {"cell": {"a": 4.231, "b": 4.421, "c": 7.903}, "sites": [["Sr", "1a", 0, 0, 0], ["Sr", "1b", 0, 0.5, 0.4911], ["Au", "1c", 0.5, 0, 0.3049], ["Au", "1c", 0.5, 0, 0.6545], ["Au", "1d", 0.5, 0.5, 0.8586], ["P", "1d", 0.5, 0.5, 0.1731]], "relaxed_in": "r²SCAN", "starting_structure": "a calculated one from the Alexandria database"}, "ground_state": {"method": "r²SCAN", "program": "dft", "energy_above_hull_meV_per_atom": 54, "magnetic_order": "none"}, "notes_on_the_results": {"notes": ["The free electrons' plasma energy is 4.20 eV (3.0 along a, 4.1 along b and 5.2 along c). The plasmon is given for light polarised along c, where the crystal conducts best. That polarisation's ε₁ first rises through zero at 3.73 eV, but with an ε₂ of 4.6 that is too damped to count as a plasmon. With such a loss a zero counts only if its width is under a fifth of its energy, and this one's width is 1.71 eV. The lowest zero that is sharp, or has little loss, is the plasmon at 11.39 eV. By axis, the lowest plasmons are: 1.12 eV along a, none under 8 eV (a zero at 0.87 eV is too damped) along b and none under 8 eV (a zero at 3.73 eV is too damped) along c.", "Up to 8 eV, the mean ε₂ of the transitions between bands has local peaks of 12 at 0.8 eV, 16 at 1.4 eV, 11 at 2.6 eV and 6.5 at 4.4 eV. For light polarised along c, the ε₂ of the transitions between bands is already over 1 at 0.3 eV, the lowest energy that is looked at, so no onset is given. A clear window, in which it stays under 1 just above the plasmon, is looked for only where the plasmon lies under 5 eV.", "At 633 nm, by axis, ε is 6.1 + 2.0i along a, 2.8 + 11i along b and −3.8 + 8.6i along c. Depending on the polarisation, it reflects 19% along a, 40% along b and 51% along c, a contrast of 32 points.", "Between 0.5 and 5 eV, a small sphere of it in water absorbs with its most prominent peak at 0.93 eV, where its cross-section for each volume is 16 μm² per μm³ and ε is −3.4 + 2.5i for the polarisation that absorbs most. By 5 eV that cross-section has risen further, to 68. The sphere's plasmon needs ε₁ near −3.5 and a small ε₂.", "From 0.87 eV to 5.13 eV, ε₁ is negative for one polarisation and positive for another, and that is the widest of several such stretches. But to count as hyperbolic it has to be larger in size than ε₂ in both, and no such range is 0.05 eV wide. Within that stretch it comes nearest at 1.72 eV, where ε is 4.8 + 1.4i along a, −2.8 + 15i along b and −10 + 11i along c."]}, "run_times": {"this_property": ["r²SCAN single point with independent-particle optics (6 atoms, 392 k-points, 196-point k-mesh for the optics, 95 bands, k·p interpolation between the k-points): 85 s on 4 vCPUs (Intel Xeon)."]}}